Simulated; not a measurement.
{"title": "SiHCl₂* → SiCl₂* + H*, at the two atoms of one dimer (Ge–SiHCl₂ and Ge–H) on Ge(001)-2×1", "sort": "decomposition of an adsorbed fragment", "process": "epitaxy on Ge from the vapour, or its doping, pretreatment or contamination", "equation": "SiHCl₂* → SiCl₂* + H*", "surface": "Ge(001)-2×1: rows of dimers, eight to a cell. It is clean but for the reacting site. The site is the two atoms of one dimer (Ge and Ge), of which the first bears SiHCl₂ and the second H. In the equation, * marks a group on the surface.", "series": [{"series": "decomposition of an adsorbed fragment, as the reaction changes (crystal: Ge; face: (001)-2×1; cover of the other sites: none; site: the two atoms of one dimer; other atom's group: H)", "what_changes": "the reaction", "here": "SiHCl₂* → SiCl₂* + H*, at the two atoms of one dimer (Ge–SiHCl₂ and Ge–H)"}, {"series": "decomposition of an adsorbed fragment, as the crystal changes (reaction: SiHCl₂* → SiCl₂* + H*; face: (001)-2×1; cover of the other sites: none; site: the two atoms of one dimer; other atom's group: H)", "what_changes": "the crystal", "here": "Ge, at the two atoms of one dimer (Ge–SiHCl₂ and Ge–H)"}, {"series": "decomposition of an adsorbed fragment, as the site changes (reaction: SiHCl₂* → SiCl₂* + H*; crystal: Ge; face: (001)-2×1; cover of the other sites: none; other atom's group: H)", "what_changes": "the site", "here": "at the two atoms of one dimer (Ge–SiHCl₂ and Ge–H)"}], "method": {"slab": "The slab has 7 atomic layers, and was built at the bulk's r²SCAN+rVV10 lattice constants. Its lowest two layers are held, as is the underside's ending of H. The top's reconstruction and cover were chosen, and weren't tested against others. For this record DFT relaxed all but the 64 held atoms of the slab's 149 (Ge₁₁₂SiH₃₄Cl₂), in a periodic cell of 16.00 by 16.00 Å at 90° (2.56 nm²) that is 25 Å high.", "dft": "Plane-wave PAW DFT in our DFT code, with a cutoff of 510 eV (around which the plane waves fade out), the single k-point (0.25, 0.25), Gaussian smearing of 0.02 eV and a dipole correction. Structures were converged on r²SCAN+rVV10's own forces, to 0.03 eV/Å unless a doubt says otherwise, by our optimiser, in which a learned potential only chooses the next point. Each energy is then a single point with a search for lower electronic states, magnetic ones included. The values in HSE06-D3(BJ), rev-vdW-DF2 and RPBE are such single points on r²SCAN+rVV10's structures, and not those methods' own minima or saddles. RPBE has no dispersion term, so can put a state that dispersion binds, as it does a large adsorbed molecule, far too high.", "search": "Paths were searched with the potential PET-MAD (PET-MAD-S 1.6, learned from r²SCAN without spin), with D3(BJ) added. From 7 choices of reacting atoms it relaxed 286 poses with the bonds half made, tried to climb from 10 of them to saddles, and drove the bonds from 30 other starts, and found 16 paths, repeats included. The choices were of these sorts: the group's H moves to a surface Ge atom that is two bonds from its site, and its Si atom bonds to a surface Ge atom that is bonded to its site; the group's H moves to a surface Ge atom that is two bonds from its site, and its Si atom bonds to a surface Ge atom that is two bonds from its site; the group's H moves to a surface Ge atom that is three or more bonds from its site, and its Si atom bonds to a surface Ge atom that is bonded to its site; the group's H moves to a surface Ge atom that is three or more bonds from its site, and its Si atom bonds to a surface Ge atom that is two bonds from its site. 4 of the lowest paths were then tried in DFT. A path, or another reaction altogether, may exist.", "zero_point_terms": "They are harmonic, from the vibrations of 13 atoms at and around the reacting bonds, with all the others held. Each is for r²SCAN+rVV10's own states, and needn't suit a method whose value is between others.", "warnings": "The optimiser's points go through the program's interface for dynamics, which can warn of a trajectory's energy whenever the search jumps to an unrelated structure. A real change of electronic state at a given structure shows against its single point, and is then listed as a doubt."}, "known_errors": ["This sort of step missed our check against measurements. Against a barrier that we estimated from the measured lifetime of SiH₃ on Si(001) and an assumed prefactor, with zero-point terms added and the lowest of our mechanisms, r²SCAN+rVV10 was 0.34 eV too low (36% of its size). On the same structures the error was 0.34 eV (37%) in HSE06-D3(BJ), 0.53 eV (56%) in rev-vdW-DF2, 0.40 eV (43%) in RPBE.", "In 94 random steps of this kind, a second search with two to four times the tries found a path more than 0.1 eV lower, or one with no barrier, in 6, where barriers averaged 1.0 eV. Six slower ones hadn't ended, and neither search can find a mechanism that wasn't among its routes.", "On our structures, mostly of non-metals, VASP's single points repeated 133 of r²SCAN+rVV10's barriers to 0.008 eV on average (1% of their mean size), and 159 reaction energies to 0.012 eV (1%). A finer k-mesh moved such values by under 0.01 eV on average (under 1%), and by 0.17 eV at most.", "Energies are electronic ones, extrapolated to no smearing, with no zero-point, thermal or entropy terms and no spin–orbit coupling. They hold for this slab and coverage, and the slab's size wasn't varied for this case."], "doubts": ["Some of these results are doubtful; see the notes after them."], "reacting_bonds": {"where_the_product's_search_began": "the group's H moves to a surface Ge atom that is two bonds from its site, and its Si atom bonds to a surface Ge atom that is two bonds from its site", "bonds_to_form": ["H149–Ge7", "Si146–Ge15"], "bonds_to_break": ["Si146–H149"]}, "outcome": "No path for this step was found, so the barrier is unknown. One search ended thus: “The search hadn't ended after 540 DFT calculations.” The surface after the step is the product that the potential put first, relaxed by DFT. The lowest product found is another.", "values": [{"quantity": "barrier", "definition": "No path was found.", "eV": null}, {"quantity": "reaction energy", "definition": "The energy of the surface after the step less that of the surface before the step. It's negative where the step releases energy.", "eV": {"r²SCAN+rVV10": 0.06, "HSE06-D3(BJ)": 0.21, "rev-vdW-DF2": 0.42, "RPBE": 0.41}, "agreement": "The slab's 3 methods with dispersion agree on the sign, and span 0.36 eV. RPBE, without dispersion, has the same sign as r²SCAN+rVV10.", "zero_point_term_to_add_eV": {"r²SCAN+rVV10": -0.02}}, {"quantity": "reaction energy to the lowest product found", "definition": "The same equation's energy, to the lowest product of a separate search over sites and conformers, which was built by rule and relaxed by DFT. No path to that product was calculated. This case's series take this value. Its route or site, before it relaxed: the group's Si atom bridges to a Ge atom of the next dimer along the row, and what it loses takes that dimer's other atom. In it Ge15 is bonded to Ge27, Si146, Ge16 and Ge31; Ge16 is bonded to H149, Ge28, Ge32 and Ge15; Si146 is bonded to Cl148, Cl147, Ge11 and Ge15; H149 is bonded to Ge16.", "eV": {"r²SCAN+rVV10": -0.25, "HSE06-D3(BJ)": -0.17, "rev-vdW-DF2": -0.09, "RPBE": -0.08}, "agreement": "The slab's 3 methods with dispersion agree on the sign, and span 0.16 eV, or 64% of r²SCAN+rVV10's value. RPBE, without dispersion, has the same sign as r²SCAN+rVV10."}], "notes": ["The search met a form of the surface 0.08 eV below the one that it began from, and energies count from the lower. A state that doesn't share that form may be too high by about as much."], "states": {"about": "All of these are r²SCAN+rVV10's, unless a key names another method. An atom's number is its place in the cell, and a bonded neighbour is any atom within about 1.3 times the sum of the covalent radii, which at a saddle can be a mere contact. Energies count from the surface before the step, with any arriving gas far away. Stiff vibrations are the harmonic ones above 1300 cm⁻¹, of the atoms around the reacting bonds alone. Bader's charges are left out where their basins were doubtful, and on a slab with covalent bonds between like atoms, where their signs can mislead. Löwdin's are on another scale, and are too positive by the electrons that their orbitals miss, as their mean shows. Atoms' moments are Hirshfeld's. A slab's gap and edges are those of the whole thin slab at its k-points, surface states and underside included, so they aren't the material's own. Those points omit Γ, so they can overstate even the slab's gap, and serve only to compare states. The dipole is the whole cell's, and is positive where its positive end is on top.", "in_order": [{"state": "the surface before the step", "is": "a minimum", "energy_eV": 0.0, "lengths_Å": {"H149–Ge7": 5.05, "Si146–Ge15": 4.64, "Si146–H149": 1.48}, "stiff_vibrations_per_cm": [2226], "bonded_neighbours_Å": {"Ge7": "Ge19 2.44, Ge23 2.44, Ge8 2.51", "Ge15": "Ge27 2.44, Ge31 2.44, Ge16 2.52", "Si146": "H149 1.48, Cl147 2.06, Cl148 2.07, Ge11 2.37", "H149": "Si146 1.48"}, "loewdin_charges_e": {"Ge7": 0.2, "Ge15": 0.21, "Si146": 0.82, "H149": -0.06, "mean of all atoms": 0.03}, "gap_eV": {"r²SCAN+rVV10": 0.77, "HSE06-D3(BJ)": 1.12}, "band_edges_from_the_vacuum_eV": {"r²SCAN+rVV10": {"highest_filled": -5.16, "lowest_empty": -4.39}, "HSE06-D3(BJ)": {"highest_filled": -5.27, "lowest_empty": -4.15}}, "dipole_e_Å": -0.13}, {"state": "the surface after the step", "is": "a minimum", "energy_eV": 0.06, "lengths_Å": {"H149–Ge7": 1.54, "Si146–Ge15": 2.46, "Si146–H149": 6.03}, "stiff_vibrations_per_cm": [2051], "bonded_neighbours_Å": {"Ge7": "H149 1.54, Ge23 2.47, Ge19 2.47, Ge8 2.52", "Ge15": "Ge27 2.45, Ge16 2.52, Ge31 2.55, Si146 2.46", "Si146": "Cl147 2.06, Cl148 2.07, Ge11 2.45, Ge15 2.46", "H149": "Ge7 1.54"}, "loewdin_charges_e": {"Ge7": 0.1, "Ge15": -0.06, "Si146": 0.72, "H149": -0.01, "mean of all atoms": 0.03}, "moments_muB": {"cell": 0.0, "Ge8": 0.53, "Ge16": -0.52}, "gap_eV": {"r²SCAN+rVV10": 0.72, "HSE06-D3(BJ)": 1.06}, "band_edges_from_the_vacuum_eV": {"r²SCAN+rVV10": {"highest_filled": -5.2, "lowest_empty": -4.48}, "HSE06-D3(BJ)": {"highest_filled": -5.31, "lowest_empty": -4.25}}, "dipole_e_Å": -0.25}]}, "structures": {"about": "Positions in Å of the reacting groups and the atoms that hold them, with the vacuum along +z. The slab is periodic in its plane, so two bonded atoms may be printed a cell apart. The minima and saddles are r²SCAN+rVV10's.", "the surface before the step": "Ge7 9.05 3.95 14.95; Ge8 11.43 4.02 15.74; Ge11 8.84 8.02 15.28; Ge15 9.04 12.03 14.96; Ge16 11.43 11.98 15.75; Ge19 8.09 1.86 14.13; Ge23 8.09 6.02 14.07; Ge27 8.12 9.99 14.00; Ge31 8.08 14.13 14.15; Si146 7.79 8.28 17.38; Cl147 7.96 10.25 17.97; Cl148 5.78 7.83 17.19; H149 8.30 7.46 18.50", "the surface after the step": "Ge7 8.69 3.97 15.37; Ge8 11.20 4.02 15.38; Ge11 8.76 8.21 15.33; Ge15 8.69 11.80 15.33; Ge16 11.21 11.92 15.34; Ge19 8.09 1.90 14.16; Ge23 8.07 6.06 14.21; Ge27 8.17 10.00 13.76; Ge31 8.07 -1.97 14.27; Si146 8.16 9.99 16.91; Cl147 9.07 10.00 18.76; Cl148 6.11 9.93 17.23; H149 8.20 3.96 16.83"}, "notes_on_the_results": {"doubts": ["A further relaxation, which began with an unpaired electron on each lone dangling bond, lowered the surface after the step by 0.09 eV in r²SCAN+rVV10, and the values use that form. The way to it wasn't calculated, and any other state with two such bonds may be too high by about as much."]}, "run_times": ["relaxations with the learned potential PET-MAD and D3(BJ) (149 atoms): 40 s on 8 vCPUs (Intel Xeon).", "r²SCAN+rVV10 relaxation in our DFT code, with the learned potential PET-MAD choosing the steps, 13 runs (149 to 151 atoms): 90 to 1,238 s each on 16 vCPUs (AMD EPYC, Intel Xeon).", "r²SCAN+rVV10 single point in our DFT code, with a search for lower electronic states, 12 runs (149 atoms): 213 to 566 s each on 16 vCPUs (AMD EPYC, Intel Xeon).", "search for the step's paths with the learned potential PET-MAD and D3(BJ), 2 runs (149 atoms): 8,162 to 10,244 s each on 16 vCPUs (AMD EPYC).", "r²SCAN+rVV10 search for saddles and their ends in our DFT code, with the learned potential PET-MAD choosing the steps, 2 runs (149 atoms): 21,558 to 24,125 s each on 16 vCPUs (AMD EPYC).", "search for the lowest product with the learned potential PET-MAD and D3(BJ) (149 atoms): 557 s on 16 vCPUs (AMD EPYC).", "rev-vdW-DF2 single point in our DFT code, with a search for lower electronic states, 3 runs (149 atoms): 142 to 548 s each on 16 vCPUs (AMD EPYC).", "RPBE single point in our DFT code, with a search for lower electronic states, 3 runs (149 atoms): 140 to 349 s each on 16 vCPUs (AMD EPYC, Intel Xeon).", "a run of our DFT code that needed more memory (149 atoms): 559 s on 16 vCPUs (AMD EPYC).", "HSE06-D3(BJ) single point in our DFT code, with a search for lower electronic states, 3 runs (149 atoms): 38 to 41 s each on one H100.", "r²SCAN+rVV10 force constants by finite differences in our DFT code, 2 runs (149 atoms): 1,824 to 6,885 s each on 16 vCPUs (AMD EPYC)."]}